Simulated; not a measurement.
{"formula": "Rb3KNa2Bi2", "space_group": "P3m1", "property": "relaxed structure and formation energy", "method": {"name": "r²SCAN+rVV10", "program": "dft"}, "notes": ["A learned potential took the relaxation's first steps, and DFT finished it. No distortion of lower symmetry was looked for, except any that an order of spins or orbitals brings, so the crystal may be unstable against one.", "The hull is built from a list of measured and predicted phases of these elements, in the same method. Most of those were relaxed by a learned potential and then loosely by DFT, which in a few left the potential's cell as it was.", "Without spin–orbit coupling, which lowers free atoms of Tl, Pb, Bi and Po, the cohesive energy is too high.", "A label such as Rb1 counts that element's sites, in the structure's order.", "The formation energy is relative to bcc Rb, bcc K, bcc Na and rhombohedral Bi.", "Our list of phases has no other structure of this formula, so none was compared.", "Without spin–orbit coupling, the gap in r²SCAN+rVV10 of a compound of Pb, Bi or Po can be far wider than the real one, as it is in PbTe and Bi₂Te₃.", "With spin–orbit coupling a gap in r²SCAN+rVV10 is usually too narrow, so it needn't be nearer the real one than the gap without."], "caution": "Some of these results are doubtful; see the notes after them.", "values": {"formation_energy_eV_per_atom": -0.509, "energy_above_hull_meV_per_atom": 3, "cohesive_energy_eV_per_atom": 1.86, "band_gap_eV": 0.31, "gap_is_direct": true, "least_direct_gap_eV": 0.31, "density_g_per_cm3": 3.79, "volume_Å3_per_atom": 41.59, "magnetic_order": "none", "formation_energy_with_spin_orbit_eV_per_atom": -0.501, "band_gap_with_spin_orbit_eV": 0.0, "states_at_fermi_level_with_spin_orbit_per_eV_per_atom": null, "dimensions_of_bonding": 3, "is_polar": true, "nearest_neighbours_Å": {"Na–Bi": 3.33, "K–Na": 3.78, "Rb–K": 3.79, "Rb–Bi": 3.81, "Rb–Rb": 3.82}, "neighbours": {"Rb1": "4 Bi (1 at 3.81 and 3 at 3.82 Å), 3 Na at 3.82 Å, 1 Rb at 3.82 Å and 3 K at 3.86 Å", "Rb2": "4 Rb (1 at 3.82 and 3 at 3.88 Å), 4 Bi (3 at 3.85 and 1 at 3.95 Å) and 3 Na at 3.85 Å", "Rb3": "1 K at 3.79 Å, 4 Bi (3 at 3.85 and 1 at 3.94 Å), 3 Na at 3.88 Å and 3 Rb at 3.88 Å", "K": "3 Na at 3.78 Å, 4 Rb (1 at 3.79 and 3 at 3.86 Å) and 4 Bi (3 at 3.80 and 1 at 3.85 Å)", "Na1": "3 Bi at 3.33 Å and 6 Rb (3 at 3.82 and 3 at 3.85 Å)", "Na2": "3 Bi at 3.33 Å, 3 K at 3.78 Å and 3 Rb at 3.88 Å", "Bi1": "3 Na at 3.33 Å, 3 K at 3.80 Å and 5 Rb (1 at 3.81, 3 at 3.85 and 1 at 3.95 Å)", "Bi2": "3 Na at 3.33 Å, 7 Rb (3 at 3.82, 3 at 3.85 and 1 at 3.94 Å) and 1 K at 3.85 Å"}, "lowest_mixture_of_other_formulas": [{"formula": "Rb2NaBi", "space_group": "P6_3/mmc", "share_of_atoms": 0.667, "formation_energy_eV_per_atom": -0.506, "structure_is_from": "OQMD"}, {"formula": "KNa2Bi", "space_group": "Fm-3m", "share_of_atoms": 0.167, "formation_energy_eV_per_atom": -0.53, "structure_is_from": "the Materials Project"}, {"formula": "RbK2Bi", "space_group": "Fm-3m", "share_of_atoms": 0.167, "formation_energy_eV_per_atom": -0.521, "structure_is_from": "the Materials Project"}], "energy_above_that_mixture_meV_per_atom": 3}, "structure": {"cell": {"a": 5.76, "c": 11.579}, "sites": [["Rb", "1a", 0, 0, 0], ["Rb", "1a", 0, 0, 0.3299], ["Rb", "1b", "1/3", "2/3", 0.503], ["K", "1b", "1/3", "2/3", 0.8302], ["Na", "1c", "2/3", "1/3", 0.1619], ["Na", "1c", "2/3", "1/3", 0.6754], ["Bi", "1a", 0, 0, 0.6708], ["Bi", "1b", "1/3", "2/3", 0.1628]], "relaxed_in": "r²SCAN+rVV10", "before_relaxation": {"source": "a calculated one from the Open Quantum Materials Database", "space_group": "P3m1", "cell": {"a": 5.796, "c": 11.807}, "sites": [["Rb", "1a", 0, 0, 0], ["Rb", "1a", 0, 0, 0.3319], ["Rb", "1b", "1/3", "2/3", 0.5044], ["K", "1b", "1/3", "2/3", 0.8299], ["Na", "1c", "2/3", "1/3", 0.1658], ["Na", "1c", "2/3", "1/3", 0.6745], ["Bi", "1a", 0, 0, 0.6718], ["Bi", "1b", "1/3", "2/3", 0.1648]]}}, "notes_on_the_results": {"notes": ["The values with spin–orbit coupling rest on a further run, with no atom moved. All the others leave it out. Its states at the Fermi level have no value with spin–orbit coupling, since the mesh of k-points doesn't resolve so few.", "With a gap as narrow as this crystal's, r²SCAN+rVV10 can put the wrong valley lowest, as it does in Ge.", "No moments survive from a start with parallel spins.", "The band gap is direct, at Γ.", "With spin–orbit coupling it has no gap, as the valence and conduction bands touch."], "on_the_method": {"known_error": "On compounds with a large volume per atom in our tests, it missed measured formation enthalpies by 0.06 eV per atom and volumes by 1.7% on average. Its competing phases and elements may have used any of our builds. Put on one zero, their energies agreed within 0.13 meV per atom in nine of ten, but about one magnetic run in fifty ended in another state."}}, "run_times": {"relaxation_and_ground_state": ["The learned potential PET-MAD, first guess at the structure, which DFT may not use (8 atoms): 15 s on 4 vCPUs (Intel Xeon).", "r²SCAN+rVV10 single point, 4 runs (8 atoms): from 11 s (75 k-points, light settings) to 26 s (75 k-points, spin-polarised, light settings) on 4 vCPUs (Intel Xeon), summing to 69 s.", "r²SCAN+rVV10 relaxation, 2 runs (8 atoms): 11 s (75 k-points, 6 steps) and 34 s (196 k-points, 4 steps) on 16 vCPUs (Intel Xeon).", "r²SCAN+rVV10 single point with band energies (8 atoms, 72 k-points, bands at 68 k-points): 21 s on 16 vCPUs (Intel Xeon).", "r²SCAN+rVV10 single point with band energies (8 atoms, 72 k-points, bands at 3 k-points): 17 s on 4 vCPUs (Intel Xeon).", "r²SCAN+rVV10+SOC single point with band energies, 2 runs (8 atoms, 75 k-points): 10 s (bands at 7 k-points) and 10 s (with a search for the band edges over many further k-points) on 16 vCPUs (Intel Xeon).", "r²SCAN+rVV10+SOC single point with density of states (8 atoms, 75 k-points, 600-point k-mesh for the density of states): 2.2 min on 16 vCPUs (Intel Xeon).", "Together these used 65 vCPU-minutes."]}}